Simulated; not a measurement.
{"formula": "Cs5Cr2S6", "space_group": "P1", "property": "orbital make-up of the electronic states", "method": {"name": "r²SCAN+rVV10, with Löwdin's projections of the states", "program": "our DFT code", "known_error": "In our tests on 61 crystals, our DFT code and VASP agreed within 0.05 eV on a centre and 1 point on a share nine times in ten, but another choice of orbitals often changes a share by 10 to 60% of itself, and typically moves a centre by 0.1 eV, or by 0.3 for an early metal's d and 0.7 for a metal's p."}, "notes": ["Our DFT code projects the states on free atoms' orbitals, made orthogonal by Löwdin's method, and our own script averages over energy, so counts and shares are approximate.", "A shell's centre is the mean energy of the middle 80% of its filled states, over all its element's atoms, and its marks are the means around their 10% and 90% points. Its count includes its share of the bonds, so a formally empty shell has one too.", "Energies are from the valence-band top, and states are counted down to −17 eV. A shell may have gaps between its marks, so its centre is a mean and needn't be a level. Weight in a distant band can pull a mark far out, and the centre too.", "The shares of the highest filled and the lowest empty state are means over any states that are degenerate with them. Those within 0.3 eV can differ, since a flatter band nearby can outweigh that state.", "The rest of the states lies in shells that aren't named, such as most elements' outer s, or in no orbital, as between the atoms. Most metals' empty p shells aren't projected on, so their neighbours' counts and shares take in part of that weight.", "The empty d shell of Cs isn't projected on, so the other atoms' shares take in part of that weight.", "These states are calculated without spin–orbit coupling, which would split Cs 5p.", "The remaining notes are on the crystal's structure and ground state.", "r²SCAN+rVV10 can choose the wrong magnetic order, or give one to a crystal that really has none."], "caution": "The crystal's structure or ground state is in some doubt; see the notes after the results.", "values": {"filled_shells": {"Cs 5p": {"electrons_per_atom": 6.0, "centre_eV": -9.22, "lower_mark_eV": -9.7, "upper_mark_eV": -8.8}, "Cr 3d": {"electrons_per_atom": 4.8, "centre_eV": -2.86, "lower_mark_eV": -5.5, "upper_mark_eV": -0.7}, "S 3p": {"electrons_per_atom": 5.0, "centre_eV": -2.83, "lower_mark_eV": -4.2, "upper_mark_eV": -1.4}}, "shares_within_0.3_eV_of_the_valence_band_top_percent": {"Cr 3d": 48, "S 3p": 44, "the rest": 8}, "shares_within_0.3_eV_of_the_conduction_band_bottom_percent": {"Cr 3d": 53, "S 3p": 37, "the rest": 10}, "shares_of_the_highest_filled_state_percent": {"Cr 3d": 49, "S 3p": 44, "the rest": 7}, "shares_of_the_lowest_empty_state_percent": {"Cr 3d": 50, "S 3p": 40, "the rest": 10}, "other_spins_edge_below_the_valence_band_top_eV": 0.03, "other_spins_edge_above_the_conduction_band_bottom_eV": 0.28, "top_and_bottom_have_opposite_spins": true}, "structure": {"cell": {"a": 7.005, "b": 7.702, "c": 18.553, "alpha": 100.24, "beta": 90.03, "gamma": 117}, "sites": [["Cs", "1a", 0, 0, 0], ["Cs", "1a", 0.0098, 0.5789, 0.3006], ["Cs", "1a", 0.1261, 0.5787, 0.802], ["Cs", "1a", 0.3391, 0.2568, 0.2002], ["Cs", "1a", 0.4136, 0.8143, 0.0179], ["Cs", "1a", 0.4751, 0.2568, 0.7008], ["Cs", "1a", 0.5526, 0.0012, 0.4989], ["Cs", "1a", 0.7461, 0.9666, 0.2738], ["Cs", "1a", 0.7789, 0.9653, 0.7751], ["Cs", "1a", 0.9554, 0.8177, 0.5143], ["Cr", "1a", 0.1756, 0.4584, 0.5777], ["Cr", "1a", 0.3278, 0.3644, 0.4262], ["Cr", "1a", 0.5932, 0.3605, 0.9259], ["Cr", "1a", 0.8318, 0.4538, 0.0734], ["S", "1a", 0.0217, 0.7523, 0.1434], ["S", "1a", 0.0248, 0.3774, 0.4549], ["S", "1a", 0.2605, 0.0737, 0.3643], ["S", "1a", 0.282, 0.7581, 0.6444], ["S", "1a", 0.3692, 0.0723, 0.8652], ["S", "1a", 0.4701, 0.4286, 0.5429], ["S", "1a", 0.5034, 0.4196, 0.0389], ["S", "1a", 0.5215, 0.597, 0.3668], ["S", "1a", 0.6285, 0.5918, 0.8677], ["S", "1a", 0.8071, 0.2313, 0.1404], ["S", "1a", 0.9072, 0.3735, 0.9514], ["S", "1a", 0.978, 0.2302, 0.6412]], "relaxed_in": "r²SCAN+rVV10", "starting_structure": "a calculated one from the Alexandria database"}, "ground_state": {"method": "r²SCAN+rVV10", "program": "our DFT code", "energy_above_hull_meV_per_atom": 36, "magnetic_order": "ferrimagnetic"}, "notes_on_the_results": {"notes": ["The highest energy at which Cs 5p holds most of the states is −8.59 eV, and the next band begins 3.65 eV above that.", "The remaining notes are on the crystal's structure and ground state.", "The crystal's relaxation moved far from the starting structure.", "The crystal's relaxation began in space group C2/c with 26 atoms in the primitive cell, and didn't keep that symmetry.", "Against the structure on which the magnetic orders were first compared, the lowest one's relaxation shifts atoms by up to 0.47 Å.", "Calculated moments can open a gap as narrow as this crystal's in one that is really a metal, as r²SCAN's do in TaSe₂, though a real gap may also be wider."]}, "run_times": {"this_property": ["Our DFT code, r²SCAN+rVV10 single point with density of states (26 atoms, 75 k-points, 243-point k-mesh for the density of states, spin-polarised): 38 min on 16 vCPUs (Intel Xeon)."]}}